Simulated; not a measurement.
{"property": "migration barrier, by several methods", "host": "BAs", "host_structure": "zinc-blende", "defect": "interstitial Ru", "charge": 0, "unpaired_electrons": 2, "definition": "The highest point of the lowest path that was found on which the guest can travel without end in at least one direction, counted from the defect's lowest form (a form is a relaxed local minimum), at a fixed charge and spin. As for diffusion in equilibrium, the path needn't pass through that form, though a guest that starts there has to get out of it first. The guest may take a host atom's site while that atom stays beside it (within 3.3 Å for the lowest form, unless the path has a lower one, and about 4.7 Å on the way, or 0.3 Å more in the larger cell). It leaves out the energy to form the defect, and any trapping at others. That path is r²SCAN's, for travel in all three dimensions. A rough first look in r²SCAN tried the charges +4, +3, +2, +1 and 0, and set aside +4 and +3, for which it had no lowest form that held its carriers. This one was taken as the lowest of the rest over part of the gap. It needn't be the stable one at a given Fermi level.", "in_every_method": "The structures are r²SCAN's, in fixed supercells on the host's r²SCAN lattice, and the other methods' values are at those. A method shares the doubts of those that it builds on. There is no zero-point, thermal or spin–orbit term, and the two functionals have no added dispersion term. The number of unpaired electrons is held.", "check_against_measurements": "Only the two functionals were set against measurements of anything like this defect. The search can miss a lower form or path, which no later method would mend, and a measured barrier can include trapping or be along a harder direction.", "methods": [{"method": "r²SCAN", "program": "dft", "how": "Plane-wave PAW DFT, on the host's r²SCAN lattice, with the supercell fixed and all atoms free. Forms were relaxed from many starts and joined by climbing-image elastic bands, in r²SCAN at 420 eV, in 64 sites with 2×2×2 k-points. The search then went on from its low forms and hops in 216 sites with one mean-value k-point. In all it took 131 relaxations and 99 bands in r²SCAN. r²SCAN's barrier is from single points on the deciding structures, at 520 eV with 2×2×2 k-points. Those runs were made earlier, and aren't among the times below.", "known_error": "It missed 10 loosely measured barriers of interstitials, most in nitrides, by 0.43 eV on average (at worst 1.15 too low).", "barrier_eV": 2.1}, {"method": "HSE06", "program": "dft", "how": "r²SCAN's value, plus the change from r²SCAN to HSE06 in self-consistent single points, in 64 sites at 520 eV with 2×2×2 k-points.", "known_error": "With its own structures it did about as well as r²SCAN on those.", "barrier_eV": 2.14}, {"method": "RPA+ on r²SCAN's orbitals", "program": "dft", "how": "r²SCAN's value, plus the change from r²SCAN to exact exchange with random-phase correlation and a local short-range correction, evaluated once on r²SCAN's orbitals. That is for the whole cell of 64 sites at 500 eV, without the cores' correlation, at the one k-point (½, ½, 0).", "known_error": "It wasn't checked on this sort of defect, and was no nearer than r²SCAN to other guests' measured barriers. Another k-point moved its change by up to 0.24 eV in a test with a small gap, and by 0.03 or less in four others.", "barrier_eV": 2.08, "each_run_with_its_scf": ["20.2 minutes on 32 vCPUs, with 23 GiB", "17.6 minutes on 32 vCPUs, with 23 GiB"]}, {"method": "RPA+ on HSE06's orbitals", "program": "dft", "how": "HSE06's value, plus the change from HSE06 to exact exchange with random-phase correlation and a local short-range correction, evaluated once on HSE06's orbitals. That is for the whole cell of 64 sites at 500 eV, without the cores' correlation, at the one k-point (½, ½, 0).", "known_error": "It wasn't checked on this sort of defect, and was no nearer than r²SCAN to other guests' measured barriers. Other k-points moved its change by up to 0.05 eV in five hops in Si and Ge.", "barrier_eV": 2.08, "each_run_with_its_scf": ["22.5 minutes on 32 vCPUs, with 28 GiB", "25.2 minutes on 32 vCPUs, with 28 GiB"]}, {"method": "CCSD(T) embedded in RPA+", "program": "dft", "how": "The value in RPA+ on HSE06's orbitals, plus the change when coupled cluster with singles, doubles and perturbative triples replaces it for 34 electrons on and around 1 Ru, 4 B and 1 As, in the same cell and at the same k-point. It keeps about 8 to 11 virtual natural orbitals for each occupied one, with an MP2 correction for more. The rest of the crystal stays in RPA+.", "known_error": "It wasn't checked on this sort of defect, and was no nearer than r²SCAN to other guests' measured barriers. A larger region or more virtual orbitals moved it by up to 0.03 eV in five simple closed-shell hops.", "doubts": ["Some of these results are doubtful; see the notes after them."], "barrier_eV": 2.1, "each_run_with_its_scf_and_rpa": ["48.8 minutes on 32 vCPUs, with 34 GiB", "47.8 minutes on 32 vCPUs, with 34 GiB"], "notes_on_the_results": {"doubts": ["The region's orbitals weren't clearly set apart from the rest in both structures, so the two regions may not be alike.", "The program warned of embedding_open_shell_cut and embedding_orbital_count_uncertain, as given below."]}}], "warnings_in_those_runs": {"correlation_precision": "With these settings, the correlated method runs partly below double precision.", "embedding_open_shell_cut": "Energy differences, such as spin gaps, can be wrong by several tenths of an eV.", "embedding_orbital_count_uncertain": "The ccsd_t region doesn't have a well-defined number of occupied orbitals, so its energy can jump between runs."}, "structures": {"about": "r²SCAN's places in the smaller cell, in Å, of the atoms near the change, at the minimum and then at the saddle, where like atoms are paired by nearness. The saddle needn't lie beside the minimum, so the arrows needn't show a single hop, and an atom's periodic image may be nearer to the guest than the place that is shown. A star marks CCSD(T)'s region.", "unit_cell_ang": [[4.784, 0.0, 0.0], [0.0, 4.784, 0.0], [0.0, 0.0, 4.784]], "supercell_ang": [[0.0, 0.0, 9.568], [9.568, 0.0, 0.0], [0.0, 9.568, 0.0]], "atoms": ["Ru* 0.00 0.00 0.00 → -0.80 -0.63 -1.09", "B* -1.26 1.25 -1.25 → -1.35 1.31 -1.07", "B* 1.26 -1.26 -1.25 → 1.28 -1.25 -1.20", "B* -1.25 -1.26 1.26 → -1.22 -1.21 1.23", "B* 1.26 1.25 1.26 → 1.18 1.19 1.19", "As* 0.00 0.00 -2.51 → 0.37 -0.10 -2.87", "As -2.51 0.00 0.00 → -2.66 0.00 0.16", "As 0.00 -2.51 0.00 → 0.05 -2.55 0.07", "As 0.00 2.51 0.00 → -0.03 2.40 0.03", "As 2.51 0.00 0.00 → 2.40 -0.01 0.00", "As 0.00 0.00 2.51 → -0.01 -0.01 2.39", "As -2.39 -2.40 -2.39 → -2.38 -2.37 -2.33", "B -1.21 -1.22 -3.61 → -1.17 -1.20 -3.66", "B -3.61 -1.22 -1.21 → -3.69 -1.21 -1.17", "B -1.21 -3.62 -1.21 → -1.20 -3.65 -1.17"]}, "run_times": ["r²SCAN single point, in the DFT code, 2 runs (65 atoms): 27 to 29 s each on 16 vCPUs (AMD EPYC).", "HSE06 single point, in the DFT code, 2 runs (65 atoms): 193 to 309 s each on 16 vCPUs (AMD EPYC).", "RPA+ single point on r²SCAN's orbitals, in the DFT code, 2 runs (65 atoms): 1,055 to 1,214 s each on 32 vCPUs (AMD EPYC).", "RPA+ single point on HSE06's orbitals, in the DFT code, 2 runs (65 atoms): 1,350 to 1,516 s each on 32 vCPUs (AMD EPYC).", "CCSD(T) within RPA+ single point on HSE06's orbitals, in the DFT code, 2 runs (65 atoms): 2,872 to 2,931 s each on 32 vCPUs (AMD EPYC)."]}